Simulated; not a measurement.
{"series": "Loss of OH from Ta(OH)4Z as a radical, in the gas", "what_changes": "the ligand Z, which stays", "about": "These values are gathered from the members' own records, and the series may have further members that aren't given here. A pair of members is compared in the methods that have both. The methods disagree on it if two put it in opposite orders, each by more than any stated margin, and it's otherwise too close to tell if one is within that margin. Signs are counted likewise. A percentage is null where the mean size is within the margin. Agreement between methods doesn't show that they're right.", "quantities": [{"quantity": "the reaction's enthalpy at 298 K, in kJ/mol", "methods_and_checks": ["Single points, in Gaussian bases, on PBE0-D3(BJ) structures, with shared vibrational and spin–orbit terms. CCSD(T) is in a triple-zeta basis, with MP2's correction to quadruple zeta. A member may never have been made. The check that follows covers only the members that are marked as within it. On 30 measured transition metals' bond enthalpies (nearly all to F, Cl or methyl, and none of them to Zr or Hf), ωB97M-V is off by a mean of 18 kJ/mol (4.8%), and passes the marks that were set beforehand."], "members": [{"member": "TaF(OH)4 (Z = F)", "ωB97M-V": 478.5, "PBE0-D3(BJ)": 468.2, "r²SCAN-D4": 478.0, "ωB97M(2)": 487.4, "CCSD(T)": 489.5}, {"member": "TaCl(OH)4 (Z = Cl)", "ωB97M-V": 461.5, "PBE0-D3(BJ)": 454.6, "r²SCAN-D4": 465.2, "ωB97M(2)": 472.1, "CCSD(T)": 473.1}, {"member": "Ta(OH)5 (Z = OH, hydroxo)", "ωB97M-V": 465.9, "PBE0-D3(BJ)": 456.5, "r²SCAN-D4": 466.2, "ωB97M(2)": 475.1, "CCSD(T)": 477.5}], "agreement": {"margin": 4.0, "all methods": {"on_each_member's_sign": {"agree": 3, "disagree": 0}, "on_each_pair's_order": {"agree": 2, "disagree": 0, "too_close_to_tell": 1}}, "PBE0-D3(BJ) against ωB97M-V": {"on_each_member's_sign": {"agree": 3, "disagree": 0}, "on_each_pair's_order": {"agree": 2, "disagree": 0, "too_close_to_tell": 1}, "mean_difference": -8.87, "mean_absolute_difference_as_percent_of_the_mean_size": 1.9, "mean_absolute_difference_in_changes_between_members_as_percent_of_their_mean_size": 20.0}, "r²SCAN-D4 against ωB97M-V": {"on_each_member's_sign": {"agree": 3, "disagree": 0}, "on_each_pair's_order": {"agree": 2, "disagree": 0, "too_close_to_tell": 1}, "mean_difference": 1.17, "mean_absolute_difference_as_percent_of_the_mean_size": 0.3, "mean_absolute_difference_in_changes_between_members_as_percent_of_their_mean_size": 24.7}, "ωB97M(2) against ωB97M-V": {"on_each_member's_sign": {"agree": 3, "disagree": 0}, "on_each_pair's_order": {"agree": 2, "disagree": 0, "too_close_to_tell": 1}, "mean_difference": 9.57, "mean_absolute_difference_as_percent_of_the_mean_size": 2.0, "mean_absolute_difference_in_changes_between_members_as_percent_of_their_mean_size": 10.0}, "CCSD(T) against ωB97M-V": {"on_each_member's_sign": {"agree": 3, "disagree": 0}, "on_each_pair's_order": {"agree": 3, "disagree": 0}, "mean_difference": 11.4, "mean_absolute_difference_as_percent_of_the_mean_size": 2.4, "mean_absolute_difference_in_changes_between_members_as_percent_of_their_mean_size": 3.5}}}, {"quantity": "the length of the bond that breaks, in Å", "methods_and_checks": ["Relaxed in PBE0-D3(BJ), in the DFT code. On 33 measured gas-phase bond lengths, PBE0-D3(BJ) is off by a mean of 0.009 Å (0.5%), and passes the marks that were set beforehand."], "members": [{"member": "TaF(OH)4 (Z = F)", "PBE0-D3(BJ)": 1.905}, {"member": "TaCl(OH)4 (Z = Cl)", "PBE0-D3(BJ)": 1.898}, {"member": "Ta(OH)5 (Z = OH, hydroxo)", "PBE0-D3(BJ)": 1.938}]}]}